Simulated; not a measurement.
{"formula": "WMoNiP3", "space_group": "C2/m", "property": "electric field gradients and quadrupole couplings", "method": {"name": "r²SCAN", "program": "our DFT code", "known_error": "In our tests on 74 crystals, 83 quadrupole couplings of various elements lay typically 10% from the measured ones, and within 25% four times in five, though small ones can be far off."}, "notes": ["The gradients are for atoms at rest. Vzz is the tensor's principal value of largest size. A coupling is the size of eQVzz/h, for the isotope's tabulated quadrupole moment Q (Stone, IAEA, INDC(NDS)-0833, 2021). A site's number counts its element's sites in the structure's order.", "Spin–orbit coupling is left out, which can move the gradients at and beside W. In our tests it moved some heavy elements' by next to nothing, and Bi's in Bi₂Se₃ by over half.", "We haven't compared a gradient at W with measurement, so the known error doesn't cover it."], "caution": "Some of these results are doubtful; see the notes after them.", "structure": {"cell": {"a": 12.596, "b": 3.267, "c": 8.465, "beta": 105.19}, "sites": [["W", "4i", 0.1746, 0, 0.8738], ["Mo", "4i", 0.3235, 0, 0.6323], ["Ni", "2a", 0, 0, 0], ["Ni", "2d", 0, 0.5, 0.5], ["P", "4i", 0.0184, 0, 0.3101], ["P", "4i", 0.3177, 0, 0.3461], ["P", "4i", 0.3742, 0, 0.9385]], "relaxed_in": "r²SCAN", "starting_structure": "a calculated one, made by putting other elements into a structure from the Materials Project or the Crystallography Open Database and relaxing it with the learned potential PET-OMat"}, "values": {"sites": {"W": {"Vzz_1e21_V_per_m2": 16.7, "asymmetry": 0.2}, "Mo": {"Vzz_1e21_V_per_m2": 5.64, "asymmetry": 0.93, "Vzz_axis": "along b", "isotope": "95Mo", "quadrupole_coupling_size_MHz": 3.0, "highest_NQR_line_MHz": 0.803}, "Ni1": {"Vzz_1e21_V_per_m2": -1.94, "asymmetry": 0.12, "isotope": "61Ni", "quadrupole_coupling_size_MHz": 7.6, "highest_NQR_line_MHz": 3.81}, "Ni2": {"Vzz_1e21_V_per_m2": -1.89, "asymmetry": 0.79, "isotope": "61Ni", "quadrupole_coupling_size_MHz": 7.41, "highest_NQR_line_MHz": 4.07}, "P1": {"Vzz_1e21_V_per_m2": -5.37, "asymmetry": 0.75}, "P2": {"Vzz_1e21_V_per_m2": -3.25, "asymmetry": 0.25}, "P3": {"Vzz_1e21_V_per_m2": -1.02, "asymmetry": 0.03}}}, "ground_state": {"method": "r²SCAN", "program": "our DFT code", "energy_above_hull_meV_per_atom": 66, "magnetic_order": "none"}, "notes_on_the_results": {"notes": ["By Löwdin's projections, Mo's d orbitals hold 5.44 electrons, and dxy + dx²−y² − (dxz + dyz)/2 − dz² is +0.06, with z along the axis of Vzz. These counts move charge from anions to cations, so they compare only between sites with like neighbours, and to about 0.03 electron. A positive imbalance makes Vzz more positive, but uneven p orbitals, which aren't counted, often outweigh it.", "The gradient at Ni1 and Ni2 is less sure than the known error says. In our repeats of gradients over 0.3 × 10²¹ V/m² that passed our other checks, our DFT code's and VASP's sizes differed by over a quarter at 17 of 48 sites of Ni and 12 of 44 of Ir, against 4% of all others.", "At W, Ni1, Ni2, P1, P2 and P3, a coarser mesh of k-points may change the gradient by up to a quarter, or by 0.04 × 10²¹ V/m² where it is small.", "Where the asymmetry is near 1, Vzz's sign and axis say little."]}, "run_times": {"this_property": ["Our DFT code, r²SCAN single point with electric field gradients, 2 runs (12 atoms): 15 s (576 k-points) and 24 s (1,152 k-points) on 16 vCPUs (AMD EPYC).", "Our DFT code, r²SCAN single point (12 atoms, 576 k-points): 20 s on 16 vCPUs (AMD EPYC).", "Together these used 16 vCPU-minutes."]}}